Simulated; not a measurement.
{"formula": "K3VTe2Se2", "space_group": "Fmm2", "property": "band gap", "method": {"name": "HSE06, without phonons or spin–orbit coupling, but for the values that name the coupling", "program": "dft", "known_error": "We have no test on such crystals, and in our tests on other compounds of early transition metals HSE06 was usually wider than the measured gap, mostly an edge of absorption, by 0.4 to 1.0 eV."}, "notes": ["The change that spin–orbit coupling makes to the gap is from HSE06 made self-consistent with it.", "Coordinates of k are in the reciprocal axes of the conventional cell."], "structure": {"cell": {"a": 10.63, "b": 12.213, "c": 8.358}, "sites": [["K", "4a", 0, 0, 0], ["K", "8b", 0.25, 0.25, 0.0908], ["V", "4a", 0, 0, 0.5177], ["Te", "8c", 0, 0.172, 0.3466], ["Se", "8d", 0.1732, 0, 0.6734]], "relaxed_in": "r²SCAN+rVV10", "starting_structure": "a calculated one from the Open Quantum Materials Database"}, "values": {"band_gap_eV": 1.51, "gap_type": "direct", "valence_top_at": "zone-boundary point k = (0, 0, 1)", "conduction_bottom_at": "zone-boundary point k = (0, 0, 1)", "least_direct_gap_eV": 1.51, "band_gap_with_spin_orbit_eV": 1.42, "least_direct_gap_with_spin_orbit_eV": 1.42}, "ground_state": {"method": "r²SCAN+rVV10", "program": "dft", "energy_above_hull_meV_per_atom": 50, "band_gap_eV": 0.92, "band_gap_with_spin_orbit_eV": 0.84, "magnetic_order": "none"}, "run_times": {"this_property": ["HSE06 single point, 2 runs (8 atoms): 11 s (16 k-points) and 26 s (4×4×4 k-mesh) on 16 vCPUs (Intel Xeon).", "HSE06+SOC single point (8 atoms, 16 k-points): 1.9 min on 16 vCPUs (Intel Xeon).", "Together these used 39 vCPU-minutes."]}}